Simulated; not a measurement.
{"layers_of": "Cp", "formula": "C5H5", "series": "Only the coverage changes.", "abbreviations": {"Cp": "cyclopentadienyl, C5H5"}, "face": "NiSi(111)", "about": "Part of a network of reactions for the thermal atomic layer deposition of NiSi on itself. The slab was cut from the crystal at rev-vdW-DF2's lattice (a = 5.156, b = 3.364, c = 5.600 Å), and is 8.2 Å thick, with its lowest 57% of atoms held and Ni and Si outermost. In rev-vdW-DF2 it had the lowest surface energy, by only 1 to 3%, of 39 endings of 9 low-index faces that aren't polar, each in its smallest cell, at chemical potentials midway between those of the film's equilibria with its two neighbouring solids. In rev-vdW-DF2's tests of this slab with Cl, CO and an adatom, a finer k-mesh than the energies' moved an energy of adsorption by up to 0.01 eV (0.8%), a wider cell (where the site was the same) by 0.009 eV (0.7%), and more held layers by 0.03 eV (2.3%), where the percentages are of those energies' mean size.", "method": "Plane-wave PAW DFT in our DFT code. rev-vdW-DF2 made the structures and vibrations, from starts that learned potentials proposed, and r²SCAN+rVV10, optB88-vdW and RPBE are single points on those structures. optB88-vdW is close kin to rev-vdW-DF2, so their agreement shows little. RPBE has no dispersion, so it binds large fragments too weakly, to the slab and to each other. A star marks what is adsorbed. Energies are electronic, with no zero-point energy unless they say so. PET-MAD ran with D3 dispersion. The slab is Ni56Si64, with its lowest 68 atoms held, in a cell of 1.54 nm² by 27.5 Å, with a dipole correction. Its k-mesh is 2×2 shifted for structures and 3×3 shifted for energies, which are extrapolated from a Gaussian smearing of 0.2 eV. Each energy had a search for lower electronic states. rev-vdW-DF2's also tested for a magnet, and the other methods have spin only where it found one. Each layer is the lowest that was found with every copy whole and touching the slab, and with no atom of the slab over about 1.8 Å from its site. It has to repeat with the cell, so an order that doesn't fit is missed. Copies may not come within bonding distance, of about 1.25 single bonds, except by metal, Si or B atoms, or as bare P. Nothing here tests a layer against breaking up, or against a compound of the film. The cell holds only a few copies, and some counts can't pack evenly in it. So where the binding jumps, and by how much, depends on the cell as well as on the ligand. ", "known_errors": ["Against 9 binding energies of H, O and small molecules on Ru, Rh and Ir, derived from measurements, the mean absolute error was 0.33 eV (29% of the mean size) in rev-vdW-DF2, 0.49 (43%) in r²SCAN+rVV10, 0.33 (29%) in optB88-vdW and 0.29 (25%) in RPBE. In rev-vdW-DF2, all of them were too strong. RPBE's error is mostly that of NH₃ and two alkanes, which it binds too weakly or not at all. In rev-vdW-DF2, 7 differences between them of over 0.2 eV (0.61 on average) were 25% off, and 100% had the right sign. So rev-vdW-DF2 missed our pass mark (0.2 eV and 25%, with differences under 50% off and 85% right in sign). Trends between faces are barely tested. No measured case had a halogen, a precursor or a large ligand, or was on Mo or a compound.", "Against the 7 densest layers seen in vacuum on Ru and Rh, the mean absolute error was 0.10 of a layer (17% of the mean size) in rev-vdW-DF2, 0.14 (23%) in r²SCAN+rVV10, 0.10 (17%) in optB88-vdW and 0.08 (14%) in RPBE. Ours end where one more molecule binds by under 30 kT, partly at assumed temperatures, and Cl's and Br's were 56% and 31% too dense in rev-vdW-DF2, though slow sticking may limit the measured ones. Against 2 measured falls of binding with coverage on Ru, the mean absolute error was 0.18 eV (41% of the mean size) in rev-vdW-DF2, 0.15 (34%) in r²SCAN+rVV10, 0.18 (40%) in optB88-vdW and 0.07 (16%) in RPBE. So rev-vdW-DF2 met our pass mark (20% in the layers, and 0.2 eV and 50% in the falls). No measured case was of a large ligand, or on Mo or a compound.", "For 42 random fragments and faces, a search twice as long from another seed differed by 0.010 eV a copy on average over 216 counts (4% of their mean change with coverage), and 0.24 at worst, where no atom of the slab had moved by over 0.8 Å. Where one had, it was 0.037 eV a copy on average over 69 counts (11% of their mean change with coverage), and 0.23 at worst.", "In 54 random cases with no spin in the narrower cells, VASP's r²SCAN+rVV10 gave the changes in a copy's mean energy with coverage within 0.011 eV of this program's on average (2.4% of their mean size), and 0.05 eV at worst."], "search": "At each count the learned potential PET-MAD began 64 to 112 relaxations, of ordered and random arrangements and of changes to the lowest. Another learned potential also ranked the lowest, with short anneals. DFT relaxed up to 4 of each count, and a lower one may exist.", "reaction": "5 CH4(g) → (Cp)* + 7.5 H2(g)", "how_to_read": "A further copy's energy is the mean for those added since the row before. Structures have z from the clean slab's highest atom, and leave out H. Distances between copies leave out H.", "clean_face_in_rev-vdW-DF2": {"sides_Å": [[12.78, 0.0], [-2.39, 12.08]], "repeats_of_its_smallest_cell": 4, "work_function_eV": 4.92, "highest_atoms_Å": "Ni 0.69 3.91 -1.69; Ni 6.48 6.93 -1.69; Ni -0.51 9.95 -1.69; Ni 7.68 0.89 -1.69; Ni 2.95 5.35 -1.38; Ni 8.74 8.37 -1.38; Ni 1.75 11.39 -1.38; Ni 9.93 2.33 -1.38; Si 2.22 7.40 -0.60; Si 8.01 10.42 -0.60; Si 3.42 1.36 -0.60; Si 9.21 4.38 -0.60; Ni 4.51 3.48 -0.51; Ni 10.30 6.50 -0.51; Ni 3.31 9.52 -0.51; Ni 11.50 0.46 -0.51; Si -0.56 5.36 -0.29; Si 5.24 8.38 -0.29; Si -1.75 11.40 -0.29; Si 6.43 2.34 -0.29; Si 4.90 5.86 -0.21; Si 10.69 8.88 -0.21; Si 3.70 11.90 -0.21; Si 11.89 2.84 -0.21; Ni 1.05 1.61 -0.25; Ni 6.84 4.63 -0.25; Ni -0.15 7.65 -0.25; Ni 5.65 10.67 -0.25; Si 2.29 3.52 0.00; Si 8.08 6.54 0.00; Si 1.09 9.56 0.00; Si 9.28 0.50 0.00"}, "layers": [{"copies": 1, "per_nm²": 0.6, "each_further_copy_eV": {"rev-vdW-DF2": 4.24, "r²SCAN+rVV10": 4.7, "optB88-vdW": 4.28, "RPBE": 5.89, "range": "1.65 eV, 35% of their mean size (0.46 eV without RPBE)", "signs": "agree"}, "in_rev-vdW-DF2": {"copies_by_their_bonds": {"C to 1 Si (×3)": 1}, "bonds_to_the_slab_Å": {"C–Si": "1.91 to 1.97"}, "mean_bader_charge_e": -1.73, "work_function_eV": 4.42, "largest_move_of_a_slab_atom_Å": 0.42, "structure_Å": "C 11.73 10.59 1.55; C 10.79 9.35 1.50; C 11.65 8.19 1.95; C 12.97 8.56 2.05; C 13.17 10.01 1.70"}}, {"copies": 2, "per_nm²": 1.3, "each_further_copy_eV": {"rev-vdW-DF2": 4.32, "r²SCAN+rVV10": 4.79, "optB88-vdW": 4.36, "RPBE": 6.07, "range": "1.75 eV, 36% of their mean size (0.47 eV without RPBE)", "signs": "agree"}, "mean_of_all_copies_eV": {"rev-vdW-DF2": 4.28, "r²SCAN+rVV10": 4.75, "optB88-vdW": 4.32, "RPBE": 5.98}, "in_rev-vdW-DF2": {"copies_by_their_bonds": {"C to 1 Si (×3)": 2}, "bonds_to_the_slab_Å": {"C–Si": "1.91 to 1.97"}, "to_the_nearest_other_copy_Å": "3.87", "mean_bader_charge_e": -1.75, "work_function_eV": 4.02, "largest_move_of_a_slab_atom_Å": 0.39, "structure_Å": "C 5.93 7.62 1.54; C 5.01 6.36 1.51; C 5.90 5.22 1.94; C 7.21 5.61 2.04; C 7.38 7.07 1.70; C 7.12 1.58 1.54; C 6.21 0.32 1.51; C 7.09 -0.82 1.94; C 8.40 -0.43 2.04; C 8.58 1.03 1.70"}}, {"copies": 3, "per_nm²": 1.9, "each_further_copy_eV": {"rev-vdW-DF2": 4.39, "r²SCAN+rVV10": 4.89, "optB88-vdW": 4.4, "RPBE": 6.08, "range": "1.69 eV, 34% of their mean size (0.50 eV without RPBE)", "signs": "agree"}, "mean_of_all_copies_eV": {"rev-vdW-DF2": 4.32, "r²SCAN+rVV10": 4.8, "optB88-vdW": 4.35, "RPBE": 6.02}, "in_rev-vdW-DF2": {"copies_by_their_bonds": {"C to 1 Si (×3)": 3}, "bonds_to_the_slab_Å": {"C–Si": "1.92 to 1.97"}, "to_the_nearest_other_copy_Å": "3.86 to 4.14", "mean_bader_charge_e": -1.78, "work_function_eV": 3.72, "largest_move_of_a_slab_atom_Å": 0.49, "structure_Å": "C -1.04 10.65 1.53; C -1.97 9.39 1.52; C -1.09 8.26 1.97; C 0.23 8.64 2.07; C 0.41 10.09 1.70; C 0.18 4.59 1.52; C -0.76 3.35 1.51; C 0.12 2.20 1.95; C 1.43 2.58 2.05; C 1.63 4.03 1.69; C 7.20 1.54 1.53; C 6.23 0.32 1.51; C 7.07 -0.84 1.97; C 8.39 -0.51 2.06; C 8.63 0.93 1.68"}}, {"copies": 4, "per_nm²": 2.6, "each_further_copy_eV": {"rev-vdW-DF2": 4.45, "r²SCAN+rVV10": 4.96, "optB88-vdW": 4.41, "RPBE": 6.18, "range": "1.77 eV, 35% of their mean size (0.55 eV without RPBE)", "signs": "agree"}, "mean_of_all_copies_eV": {"rev-vdW-DF2": 4.35, "r²SCAN+rVV10": 4.84, "optB88-vdW": 4.37, "RPBE": 6.06}, "in_rev-vdW-DF2": {"copies_by_their_bonds": {"C to 1 Si (×3)": 4}, "bonds_to_the_slab_Å": {"C–Si": "1.92 to 1.97"}, "to_the_nearest_other_copy_Å": "3.79 to 3.89", "mean_bader_charge_e": -1.79, "work_function_eV": 3.59, "largest_move_of_a_slab_atom_Å": 0.44, "structure_Å": "C 5.97 7.61 1.52; C 5.03 6.37 1.51; C 5.90 5.23 1.97; C 7.21 5.60 2.07; C 7.42 7.05 1.69; C 0.19 4.58 1.53; C -0.76 3.35 1.52; C 0.11 2.19 1.96; C 1.43 2.56 2.05; C 1.64 4.01 1.70; C -1.04 10.72 1.48; C -1.99 9.49 1.59; C -1.18 8.50 2.37; C 0.12 8.86 2.45; C 0.39 10.14 1.72; C 7.17 1.57 1.51; C 6.23 0.33 1.51; C 7.09 -0.81 1.96; C 8.41 -0.45 2.06; C 8.62 1.00 1.68"}}, {"copies": 5, "per_nm²": 3.2, "mean_of_all_copies_eV": {"rev-vdW-DF2": 4.85, "r²SCAN+rVV10": 5.39, "optB88-vdW": 4.82, "RPBE": 6.51}, "in_rev-vdW-DF2": {"copies_by_their_bonds": {"C to 1 Si (×3)": 2, "C to 1 Si": 2, "C to 1 Ni (×2); C to 1 Si (×3)": 1}, "bonds_to_the_slab_Å": {"C–Ni": "2.06 to 2.15", "C–Si": "1.91 to 1.98"}, "to_the_nearest_other_copy_Å": "3.25 to 3.57", "mean_bader_charge_e": -1.34, "work_function_eV": 3.91, "largest_move_of_a_slab_atom_Å": 1.04, "structure_Å": "C 7.16 1.57 1.54; C 6.23 0.33 1.51; C 7.10 -0.83 1.93; C 8.41 -0.46 2.02; C 8.61 1.00 1.70; C 5.78 7.81 1.44; C 4.88 6.57 1.64; C 5.65 5.78 2.66; C 6.93 6.18 2.72; C 7.21 7.29 1.74; C 9.99 4.32 1.27; C 11.46 3.83 1.20; C 12.37 5.08 1.29; C 11.42 6.24 1.50; C 10.09 5.80 1.57; C 3.78 2.85 2.57; C 2.51 3.47 2.11; C 1.47 2.61 2.74; C 2.07 1.60 3.42; C 3.50 1.75 3.32; C 1.76 8.96 2.70; C 1.03 10.04 1.98; C -0.33 10.00 2.57; C -0.39 8.97 3.48; C 0.90 8.32 3.54"}}, {"copies": 6, "per_nm²": 3.9, "mean_of_all_copies_eV": {"rev-vdW-DF2": 4.99, "r²SCAN+rVV10": 5.51, "optB88-vdW": 4.98, "RPBE": 6.76}, "in_rev-vdW-DF2": {"copies_by_their_bonds": {"C to 1 Ni (×2); C to 1 Si (×3)": 2, "C to 1 Si (×3)": 2, "C to 1 Si": 2}, "bonds_to_the_slab_Å": {"C–Ni": "2.04 to 2.15", "C–Si": "1.92 to 2.00"}, "to_the_nearest_other_copy_Å": "3.14 to 3.33", "mean_bader_charge_e": -1.45, "work_function_eV": 3.69, "largest_move_of_a_slab_atom_Å": 1.15, "structure_Å": "C 11.28 11.18 1.24; C 10.37 9.93 1.19; C 8.91 10.43 1.32; C 9.01 11.93 1.50; C 10.35 12.37 1.34; C 10.05 4.33 1.33; C 11.52 3.86 1.19; C 12.43 5.12 1.27; C 11.46 6.29 1.40; C 10.13 5.82 1.54; C 5.82 7.79 1.46; C 4.89 6.56 1.63; C 5.65 5.73 2.63; C 6.94 6.09 2.68; C 7.24 7.23 1.74; C 7.06 1.60 1.52; C 6.12 0.36 1.48; C 6.98 -0.79 1.93; C 8.29 -0.42 2.04; C 8.50 1.03 1.68; C 1.39 10.48 2.93; C 2.28 10.03 3.85; C 2.46 8.60 3.70; C 1.66 8.17 2.68; C 0.93 9.33 2.10; C 3.81 2.91 2.59; C 3.50 1.98 3.54; C 2.08 2.08 3.85; C 1.53 3.05 3.07; C 2.57 3.64 2.18"}}, {"copies": 7, "per_nm²": 4.5, "mean_of_all_copies_eV": {"rev-vdW-DF2": 5.41, "r²SCAN+rVV10": 6.01, "optB88-vdW": 5.35, "RPBE": 7.22}, "in_rev-vdW-DF2": {"copies_by_their_bonds": {"C to 1 Si (×3)": 3, "C to 1 Si": 3, "C to 1 Ni; C to 1 Si (×4)": 1}, "bonds_to_the_slab_Å": {"C–Ni": "2.26", "C–Si": "1.90 to 2.42"}, "to_the_nearest_other_copy_Å": "2.83 to 3.30", "mean_bader_charge_e": -1.23, "work_function_eV": 3.9, "largest_move_of_a_slab_atom_Å": 0.64, "structure_Å": "C 10.07 3.82 1.75; C 10.33 4.82 2.83; C 11.58 5.33 2.73; C 12.33 4.65 1.64; C 11.50 3.36 1.43; C 3.01 6.87 1.62; C 3.25 7.83 2.74; C 4.51 8.32 2.69; C 5.26 7.70 1.58; C 4.45 6.42 1.34; C 0.28 8.58 2.59; C -0.14 9.01 3.82; C 0.39 10.33 4.05; C 1.11 10.74 2.96; C 1.13 9.64 1.96; C 8.72 10.03 1.48; C 8.87 11.20 2.40; C 10.13 11.66 2.39; C 10.99 10.84 1.51; C 10.17 9.55 1.34; C 8.15 -0.62 1.93; C 6.79 -0.78 1.82; C 6.12 0.48 1.38; C 7.20 1.57 1.48; C 8.55 0.82 1.67; C 7.34 5.39 2.54; C 6.82 5.66 3.77; C 7.34 6.93 4.21; C 8.13 7.46 3.24; C 8.19 6.52 2.08; C 4.08 3.19 2.54; C 2.71 3.51 2.04; C 1.85 2.53 2.76; C 2.62 1.78 3.59; C 4.00 2.19 3.46"}}, {"copies": 8, "per_nm²": 5.2, "each_further_copy_eV": {"rev-vdW-DF2": 8.35, "r²SCAN+rVV10": 9.15, "optB88-vdW": 8.22, "RPBE": 10.38, "range": "2.16 eV, 24% of their mean size (0.93 eV without RPBE)", "signs": "agree"}, "mean_of_all_copies_eV": {"rev-vdW-DF2": 5.78, "r²SCAN+rVV10": 6.4, "optB88-vdW": 5.71, "RPBE": 7.61}, "in_rev-vdW-DF2": {"copies_by_their_bonds": {"C to 1 Si (×3)": 4, "C to 1 Si": 4}, "bonds_to_the_slab_Å": {"C–Si": "1.88 to 2.02"}, "to_the_nearest_other_copy_Å": "2.78", "mean_bader_charge_e": -1.12, "work_function_eV": 3.89, "largest_move_of_a_slab_atom_Å": 0.37, "structure_Å": "C 10.00 3.77 1.55; C 10.21 4.70 2.71; C 11.45 5.24 2.67; C 12.25 4.62 1.58; C 11.45 3.34 1.30; C 3.01 6.78 1.55; C 3.22 7.71 2.70; C 4.46 8.25 2.66; C 5.25 7.64 1.57; C 4.45 6.35 1.30; C 8.80 9.81 1.55; C 9.02 10.73 2.71; C 10.26 11.28 2.67; C 11.05 10.66 1.58; C 10.25 9.38 1.30; C 4.20 0.74 1.55; C 4.42 1.67 2.70; C 5.66 2.21 2.67; C 6.45 1.60 1.57; C 5.65 0.31 1.30; C 1.47 2.32 2.48; C 0.99 2.57 3.74; C 1.59 3.80 4.21; C 2.38 4.32 3.24; C 2.36 3.42 2.05; C 7.27 5.32 2.47; C 6.77 5.57 3.72; C 7.34 6.80 4.21; C 8.14 7.34 3.24; C 8.15 6.44 2.05; C 0.27 8.35 2.48; C -0.20 8.60 3.74; C 0.39 9.83 4.21; C 1.18 10.36 3.24; C 1.17 9.46 2.05; C 8.46 -0.72 2.47; C 7.97 -0.47 3.72; C 8.54 0.76 4.21; C 9.34 1.30 3.24; C 9.35 0.40 2.05"}}], "denser_layers": "The search stopped once further copies bound over 3.5 eV more weakly than a lone one on PET-MAD. Beyond 6 in the cell further copies bind over 3.5 eV more weakly than a lone one in rev-vdW-DF2, so those rows are forced packings. A real layer may saturate well before that, or take up more by rebuilding the face further.", "unevenness": "In rev-vdW-DF2 these counts lie above patches of a thinner and a denser layer: 5 (0.57 eV a cell). Either the copies gather into islands, or the denser layer rebuilds the face, or the cell or the search missed a lower arrangement.", "whether_the_methods_agree_on_further_copies": {"margin_eV": 0.05, "on_each_member's_sign": {"agree": 5, "disagree": 0}, "on_each_pair's_order": {"agree": 7, "disagree": 0, "too_close_to_tell": 3}}, "doubts": ["Some of these results are doubtful; see the notes after them."], "notes_on_the_results": {"doubts": ["With 5, 6 in the cell, atoms of the slab move by up to 1.1 Å, which the listed structures don't show. So those energies include a lifting of atoms or a rebuilding of the face, which wasn't searched for itself. They can lie several eV a cell above the lowest, so no further copy's energy is listed between such a row and the next."]}, "run_times": ["a search for a fragment's layers with the learned potential PET-MAD (200 atoms): 3,803 s on 16 vCPUs (AMD EPYC).", "anneals by molecular dynamics, and relaxations with a learned potential, and not DFT, 8 runs (130 to 200 atoms): 98 to 139 s each on one shared H100.", "relaxations with a learned potential, and not DFT, 8 runs (130 to 200 atoms): 2 to 3 s each on one shared H100.", "rev-vdW-DF2 relaxation of a slab in our DFT code, 30 runs (120 to 200 atoms): 55 to 753 s each on 16 vCPUs (AMD EPYC).", "a run of our DFT code that needed more memory, 3 runs (130 to 180 atoms): 536 to 809 s each on 16 vCPUs (AMD EPYC).", "rev-vdW-DF2 single point on a slab in our DFT code, with a search for lower electronic states, 3 runs (130 to 180 atoms): 299 to 303 s each on 32 vCPUs (AMD EPYC).", "r²SCAN+rVV10 single point on a slab in our DFT code, with a search for lower electronic states, 9 runs (120 to 200 atoms): 214 to 423 s each on 16 vCPUs (AMD EPYC).", "optB88-vdW single point on a slab in our DFT code, with a search for lower electronic states, 9 runs (120 to 200 atoms): 69 to 131 s each on 16 vCPUs (AMD EPYC).", "RPBE single point on a slab in our DFT code, with a search for lower electronic states, 9 runs (120 to 200 atoms): 54 to 85 s each on 16 vCPUs (AMD EPYC).", "rev-vdW-DF2 single point on a slab in our DFT code, with a search for lower electronic states, 7 runs (120 to 200 atoms): 36 to 699 s each on 16 vCPUs (AMD EPYC)."]}